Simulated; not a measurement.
{"formula": "Ni5Cu2Al", "space_group": "Pbam", "property": "magnetic ground state among collinear orders", "method": {"name": "r²SCAN", "program": "dft", "known_error": "On metals of V to Ni other than oxides and halides in our tests, it told rightly whether a magnet has a net moment or is an antiferromagnet in 82 of 96, made strong magnets' net moments 14% too large on average, and gave moments to 13 of 22 that have no magnetic order. Its competing phases and elements may have used any of our builds. Put on one zero, their energies agreed within 0.13 meV per atom in nine of ten, but about one magnetic run in fifty ended in another state."}, "notes": ["The moments are spins alone, and a site's is that within a sphere whose radius is about 0.4 of its atom's shortest bond.", "A label such as Ni1 counts that element's sites, in the structure's order.", "Moments that are too large can reverse the polarisation's sign, as they do in iron.", "In our tests r²SCAN made most magnetic metals' net moments too large, a few by over half. A weak moment can be several times too large, and even a large one may not be real."], "caution": "Some of these results are doubtful; see the notes after them.", "structure": {"cell": {"a": 4.946, "b": 9.89, "c": 3.576}, "sites": [["Ni", "2a", 0, 0, 0], ["Ni", "4g", 0.0149, 0.2499, 0], ["Ni", "4h", 0.2383, 0.6242, 0.5], ["Cu", "4h", 0.2346, 0.8721, 0.5], ["Al", "2c", 0, 0.5, 0]], "relaxed_in": "r²SCAN", "starting_structure": "a calculated one from the Alexandria database"}, "values": {"magnetic_order": "ferromagnetic", "kind_of_order_is_decided_in_this_method": true, "net_moment_μB_per_formula_unit": 1.16, "magnetisation_T": 0.15, "site_moments_μB": {"Ni1": 0.24, "Ni2": 0.31, "Ni3": 0.21}, "spin_polarisation_at_fermi_level_percent": -25, "list_of_orders": [{"order": "parallel spins", "energy_meV_per_magnetic_atom": 0}, {"order": "no moments", "energy_meV_per_magnetic_atom": 6.0}]}, "ground_state": {"method": "r²SCAN", "program": "dft", "energy_above_hull_meV_per_atom": 75}, "notes_on_the_results": {"notes": ["By their coarse meshes of k-points, the list's energies can be several meV off.", "The polarisation is averaged over about 0.1 eV, and is negative since it favours the minority spin.", "Another structure of this formula, one from Alexandria in space group I4/mmm, lies 42 meV per atom below the crystal.", "DFT often gives a metal weak moments that the real one lacks, so this one's may not be real.", "This is the lowest state found from seven collinear starts. The list's distances and energies, per Ni, are from rougher runs with fewer k-points, on the structure relaxed from parallel spins. With the two compared states relaxed and with the full k-points, the best other state lies 5.6 meV per Ni higher."]}}